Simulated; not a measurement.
{"film": "amorphous In–Ga–Zn oxide (In:Ga:Zn = 3:2:1)", "defect": "one added H", "method": "Plane-wave PAW DFT in VASP 6.6.1, with the potentials In_d, Ga_d_GW, Zn, O and H, at 450 eV, in a periodic amorphous cell of about 72 metal atoms, made self-consistent at the one k-point (¼, ¼, ¼). Each run begins with a rough one in PBEsol, which in a charged cell gives a BRMIX warning, as it starts from neutral atoms. Every run is a single point at a structure that r²SCAN relaxed in our DFT code, in a cell that a learned potential had quenched. A defect's structure is a minimum from a search about one site. It needn't be the lowest there, nor its charge the stable one. The cell has one defect for about 100 O, and a uniform background cancels any charge. Its O are matched to the perfect film's by the least movement, which also names any vacant site, and a distance from the defect is from the nearest of that site and its H. r²SCAN and LAK are meta-GGAs, and HSE06 is a screened hybrid. A quadrupole coupling, as NMR sees it, is C_Q = eQV_zz/h, where V_zz is the largest principal value in size of the electric field gradient at the nucleus, with the atoms at rest and no spin. η is that tensor's asymmetry, from 0 to 1, and near 1 the sign of C_Q means little. Q is 2.85783 for ²H, −25.58 for ¹⁷O, 772 for ¹¹⁵In, 107 for ⁷¹Ga and 122 for ⁶⁷Zn, in mb (Pyykkö, Mol. Phys. 116, 1328, 2018), the last good to 8%. The cores are frozen, so their polarisation is left out. The atoms described are any H, any hydroxyl's O, the nearest metal to any H on metal and, where electrons are trapped, the nearby metal or pair of metals whose spheres gain most s electrons in r²SCAN. Beside an H, those must also match the metals that hold the electrons in our DFT code. If that leaves no O or no metal, the most changed one is added, which is that within 4 Å whose 1s level the defect moves most, up or down. In, Ga and Zn count as bonded to O within 2.65, 2.35 and 2.5 Å, and to H within 2.45, 2.2 and 2.25, and H to O within 1.3.", "film's_making": "The film is modelled by 8 cubic, periodic and stoichiometric cells of 174 atoms, with no surface and no hydrogen of their own. A learned potential cooled each from a melt, at 10 K/ps from 1,900 to 700 K, at no pressure. r²SCAN relaxed the cells to zero pressure, though a cube keeps a shear stress of about 1 GPa, and aged them: it put a vacancy (neutral, and +2) or a proton at each O, or a hydride beside each metal atom, relaxed, undid that and relaxed again, and kept any form that was over 0.04 eV lower with no O–O or metal–metal bond. A wider search can still find lower ones. A sputtered or ALD film isn't made so, and its structure may differ.", "known_errors": "Against PySCF's r²SCAN with all electrons in 11 small molecules, the gradients at In, Ga and Zn were on average 10 to 12% too small with the usual potentials, and 2 to 4% with semicore ones, which free the next s and p shells. With either they were about 4% too small at O, and 3% too large at H. In four cells of amorphous InGaZnO₄, semicore potentials raised In's by 10%, Ga's by 9% and Zn's by 4%. No value here is corrected for that. In five defects' cells with the usual potentials, a cutoff of 600 eV or four k-points moved an element's in r²SCAN by under 1% on average. No larger cell was tried, and no second code has repeated a film.", "lab_check": "Against seven measured couplings of Zn, Ga and O in crystalline oxides and hydroxides, r²SCAN's median miss was 20%, which misses our bar of 15%, LAK's 20% and HSE06's 18%. r²SCAN's were 20 to 26% too small at three Ga, 43% at the one Zn, and up to 17% too large at three O. With semicore potentials, which we tried afterwards, its median miss was 18%. We found none at In or H, or in a film.", "series": "Quadrupole couplings: added H atoms in amorphous In–Ga–Zn oxide (In:Ga:Zn = 3:2:1)", "cell": {"name": "cell 2, site 113", "atoms_with_no_defect": "In36 Ga24 Zn12 O102", "side_Å": 13.08, "film's_density_g/cm³": 6.15}, "charge": "−1", "hydrogen_is": "H on metal", "atoms_within_4_Å_of_the_defect_or_described_below,_by_their_numbers_in_this_cell,_xyz_in_Å": "H 174: 0.00 0.00 0.00; Ga 53: 0.29 -1.40 1.11; In 19: -0.08 1.69 -0.97; O 147: 2.09 -1.18 0.18; Zn 64: -2.29 0.32 0.77; O 126: -1.56 -1.37 1.34; O 98: -1.13 2.00 0.94; In 14: 1.48 -0.84 -1.83; O 110: -0.40 0.05 -2.49; O 127: -0.06 -2.26 -1.19; O 113: 1.88 1.86 -0.26; O 104: 0.92 -0.30 2.54; Ga 37: -1.58 -1.40 -1.89; In 2: 2.69 0.55 1.40; O 99: -2.93 -0.25 -1.05; In 4: -0.24 1.61 2.84; O 106: -1.90 2.51 -1.55; O 92: 0.62 -3.24 1.38; O 115: 1.67 2.29 2.27; O 137: 0.68 2.45 -2.91; O 107: 3.01 0.55 -2.42; O 101: -1.75 0.28 3.59", "about_this_form": ["This form came from a search for H on metal, which usually isn't the lowest at this charge: in r²SCAN a hydroxyl beside a metal–metal bond is often lower.", "The film doesn't go back once this defect is undone, so its changes include a lasting rearrangement."], "nuclei": [{"nucleus": "²H of atom 174", "is": "an H on metal", "neighbours_(and_how_many_O_each_metal_has)": "Ga at 1.81 Å (4 O), In at 1.95 Å (5 O); nearest O at 2.40 and 2.47 Å", "C_Q_MHz": {"r²SCAN": 0.058, "LAK": 0.06, "HSE06": 0.061}, "η": {"r²SCAN": 0.13, "LAK": 0.12, "HSE06": 0.12}}, {"nucleus": "¹⁷O of atom 99", "is": "the most changed O within 4 Å", "neighbours_(and_how_many_O_each_metal_has)": "Ga at 1.97 Å (5 O), Zn at 2.01 Å (4 O), In at 2.06 Å (5 O), In at 2.27 Å (6 O)", "from_the_defect_Å": 3.12, "in_the_perfect_film": "In at 2.02 Å (5 O), Zn at 2.05 Å (5 O), Ga at 2.06 Å (6 O), In at 2.18 Å (6 O)", "moved_from_there_Å": 0.11, "in_the_perfect_film_in_r²SCAN": {"C_Q_MHz": -2.97, "η": 0.2}, "C_Q_MHz": {"r²SCAN": -2.86, "LAK": -2.72, "HSE06": -2.99}, "η": {"r²SCAN": 0.74, "LAK": 0.77, "HSE06": 0.69}}, {"nucleus": "⁷¹Ga of atom 53", "is": "the nearest metal to an H on metal", "neighbours": "O at 1.86, 1.89, 1.91 and 2.04 Å; H at 1.81 Å; nearest metal In at 3.04 Å", "from_the_defect_Å": 1.81, "in_the_perfect_film": "O at 1.79, 1.82, 1.85 and 1.94 Å; nearest metal In at 3.07 Å", "moved_from_there_Å": 0.26, "in_the_perfect_film_in_r²SCAN": {"C_Q_MHz": 23.5, "η": 0.32}, "C_Q_MHz": {"r²SCAN": 18.2, "LAK": 18.3, "HSE06": 18.8}, "η": {"r²SCAN": 0.35, "LAK": 0.34, "HSE06": 0.36}}], "other_atoms_within_4_Å": {"columns": "the atom (and its neighbours), its distance from the defect in Å, C_Q in MHz in the perfect film in r²SCAN, the same here in r²SCAN, LAK and HSE06, and η here in r²SCAN", "rows": ["In 19 (5 O and 1 H, was 6 O) 1.95 268 203 203 213 0.99", "O 147 (In3Ga) 2.40 2.27 2.14 2.03 2.20 0.54", "Zn 64 (4 O, was 5 O) 2.44 24.8 -20.3 -20.6 -21.0 0.77", "O 126 (Ga2Zn) 2.47 4.02 -3.70 -3.53 -3.88 0.94", "O 98 (In3Zn) 2.48 -2.48 -2.28 -2.11 -2.47 0.06", "In 14 (5 O) 2.49 82 144 144 152 0.57", "O 110 (In3Ga) 2.52 1.93 2.14 2.02 2.26 0.52", "O 127 (In2Ga, was In2GaZn) 2.56 3.99 3.26 2.98 3.46 0.57", "O 113 (In2Ga2) 2.66 -2.40 -2.31 2.19 -2.45 1.00", "O 104 (In3Ga) 2.72 -2.69 2.41 2.32 2.45 0.92", "Ga 37 (5 O, was 6 O) 2.83 7.0 17.3 17.3 17.8 0.83", "In 2 (6 O) 3.08 211 174 171 182 0.23", "In 4 (6 O) 3.27 283 261 261 275 0.29", "O 106 (In4) 3.50 2.51 2.90 2.62 3.13 0.83", "O 92 (In3Ga, was In2Ga) 3.58 4.59 3.59 3.36 3.83 0.28", "O 115 (In2GaZn) 3.63 1.85 -1.70 1.68 -1.82 0.96", "O 137 (In3Ga) 3.86 2.01 1.87 1.75 2.00 0.22", "O 107 (InGa2) 3.90 3.49 3.47 3.27 3.61 0.69", "O 101 (In2GaZn) 4.00 -2.23 1.96 1.93 1.93 0.85"]}, "run_times": ["r²SCAN ground state, with core levels and field gradients, in VASP, 2 runs (174 to 175 atoms): 552 to 671 s each on 16 vCPUs (Intel Xeon).", "LAK ground state, with core levels and field gradients, in VASP (175 atoms): 980 s on 16 vCPUs (Intel Xeon).", "HSE06 ground state, with core levels and field gradients, in VASP (175 atoms): 4,193 s on 16 vCPUs (AMD EPYC)."]}